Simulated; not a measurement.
{"material": "Hf0.5Zr0.5O2 with Ti on 6.25% of the cation sites, as a (001) film at +1% biaxial strain", "series": ["Hf0.5Zr0.5O2 with 2 X on cation sites, in a cell of 32 formula units, as a (001) film at +1% strain: the element X changes", "Hf0.5Zr0.5O2 with 2 Ti on cation sites, in a cell of 32 formula units, as a (001) film: the strain changes", "Fluorite oxides with 2 Ti on cation sites, in a cell of 32 formula units, as a (001) film at +1% strain: the host changes"], "method": "Plane-wave PAW DFT in our DFT code, with static nuclei, in a neutral periodic cell of 32 formula units, Hf15Zr15Ti2O64. Structures were searched with the learned potential PET-MAD, which also proposed the steps, and relaxed on r²SCAN+rVV10's forces at the k-point (¼, ¼, ¼). Values in r²SCAN, PBEsol and LDA are each relaxed again in that functional, on its own lattice, and HSE06's are single points on the r²SCAN+rVV10 structures. Energies, gaps and charges are taken on four k-points that include Γ, after a search for lower electronic states, which also tries spin in the main method, and in the others if the gap is narrow. A gap is between the last filled and the first empty level there, a defect's included. The smooth cutoff is centred at 570 eV, or 510 eV in HSE06. The film is a bulk cell with no surfaces, whose plane is held at this strain from the same composition's stress-free polar phase (positive is tensile). It can stretch and shear out of that plane. The polar phase's long axis is a, its polar and spacer layers alternate along b, and its polar axis is c. Space groups are those of the pure oxides. Each phase was tested for a plateau by relaxing its atoms further, towards 0.001 eV/Å, and then its cell if they moved, and any fall of over 0.5 meV per formula unit was kept. The cations are in one fixed quasi-random arrangement. Coordinations are Hoppe's effective ones, with their weighted bond lengths. The search for the tetragonal phase leans against forms in which Hf and Zr lose their eighth bond, and of two searches for a sevenfold phase, one that keeps it whole is preferred to one that half collapses. Each rival phase is clamped to the same plane, in the lowest of the orientations that fit it best. The polar phase has the film's named orientation, and is listed again in its own lowest one, which is the fair match for its rivals. Lattices are in the first one's axes. The orientations that are tried follow the pure phase's shape and symmetry, so with dopants or vacancies an untried one can lie lower. The other methods keep the main one's orientations, which needn't be their lowest, as the functionals differ in how far they favour a denser one. A phase that wasn't found may last in an orientation that fits less well. Two cells' levels are lined up by the mean electrostatic potential at their O atoms. There is no vibrational, surface or interface energy.", "known_errors": ["The checks against measurements give mean differences, for r²SCAN+rVV10 unless another method is named. Our marks were set beforehand. A value's is in brackets, and changes between compositions or stresses have to be within 50% of their size, with 80% going the right way.", "The polar phase's lattice constants, against measured ones of HfO2 with Ce, Y or Zr and of ZrO2: 0.6% off on 16 values (mark 1%). This met our marks.", "The HSE06 gap, against a film of Hf0.5Zr0.5O2: 6% too high on 1 value (mark 10%). This met our marks.", "The tetragonal phase's energy over the monoclinic's at 0 K, against the heats of that change in hot HfO2 and ZrO2: 28% too high on 2 values (mark 30%); the change is 98% off. This missed our marks.", "Whether the dopants with which one lab found a high remanent polarisation (Y, La, Sr, Ba, Nd, Sm and Er) favour polar over monoclinic HfO2, at 6.25%, more than those with a low one (Al, Ga, In, Mg, Co and Ni): 42 of 42 pairs go the right way. This met our marks. The order within either group wasn't tested.", "Which way HfO2's phases move with more Y, Sr, Ba, Mg or Ce, against experiment: 5 of 6 go the right way. This met our marks. The wrong one is Mg's.", "Other dopants weren't checked, nor the effects of vacancies or strain.", "VASP's r²SCAN+rVV10 differs by 6% on 23 energies (of 36 meV per formula unit on average).", "In undoped crystals, on 33 energies (of 47 meV per formula unit on average), the differences from the RPA are 6% for r²SCAN+rVV10, 33% for r²SCAN, 13% for PBEsol, 35% for LDA and 50% for HSE06.", "A doped cell's stress-free phases are searched twice, the second time harder. So a lower form may remain.", "Another quasi-random arrangement of the dopants changed 84 energies between phases by 24% on average, and 28 meV per formula unit at most."], "doubts": ["Some of these results are doubtful; see the notes after them."], "lowest_of_these": {"PBEsol": "monoclinic", "LDA": "monoclinic", "HSE06": "monoclinic"}, "phases": {"polar orthorhombic (Pca2₁)": {"search": "PET-MAD relaxed 17 starts, of which 17 kept this phase, and r²SCAN+rVV10 refined 1.", "PBEsol": {"a_b_c_A": [5.286, 5.064, 5.016], "angles_deg": [90.2, 90.0, 90.0]}, "LDA": {"a_b_c_A": [5.237, 5.026, 4.967], "angles_deg": [90.2, 90.0, 90.0]}, "gap_eV": {"PBEsol": 3.01, "LDA": 3.02, "HSE06": 4.68}}, "monoclinic (P2₁/c)": {"search": "PET-MAD relaxed 21 starts, of which 21 kept this phase, and r²SCAN+rVV10 refined 4.", "PBEsol": {"a_b_c_A": [5.286, 5.064, 5.215], "angles_deg": [99.4, 90.0, 90.0]}, "LDA": {"a_b_c_A": [5.237, 5.026, 5.163], "angles_deg": [99.3, 90.0, 90.0]}, "gap_eV": {"PBEsol": 3.03, "LDA": 3.06, "HSE06": 4.69}, "last_filled_and_first_empty_levels'_shifts_from_the_polar_phase_eV": {"HSE06": [-0.04, -0.03]}}, "antipolar orthorhombic (Pbca)": {"search": "PET-MAD relaxed 18 starts, of which 18 kept this phase, and r²SCAN+rVV10 refined 2.", "PBEsol": {"a_b_c_A": [5.286, 5.064, 4.949]}, "LDA": {"a_b_c_A": [5.237, 5.026, 4.91]}, "gap_eV": {"PBEsol": 3.01, "LDA": 3.05, "HSE06": 4.64}, "last_filled_and_first_empty_levels'_shifts_from_the_polar_phase_eV": {"HSE06": [-0.11, -0.14]}}, "tetragonal (P4₂/nmc)": {"search": "PET-MAD relaxed 17 starts, of which 16 kept this phase, and r²SCAN+rVV10 refined 2.", "LDA": {"a_b_c_A": [5.237, 5.026, 5.0], "angles_deg": [91.1, 86.3, 90.0]}, "gap_eV": {"LDA": 3.48, "HSE06": 5.2}, "last_filled_and_first_empty_levels'_shifts_from_the_polar_phase_eV": {"HSE06": [-0.15, 0.37]}}, "non-polar orthorhombic (Pbcn)": {"search": "PET-MAD relaxed 2 starts, of which 0 kept this phase, and r²SCAN+rVV10 refined 1.", "not_found": "In r²SCAN+rVV10 it relaxed to a structure nearer to the tetragonal phase. It ended 0.23 Å rms from the pure tetragonal phase, with 0 atoms over 0.7 Å from its sites, and 13% of the way to the polar phase. That end lies at +34.8 meV per formula unit from the polar phase."}, "best-oriented polar": {"search": "PET-MAD relaxed 18 starts, of which 18 kept this phase, and r²SCAN+rVV10 refined 2.", "PBEsol": {"a_b_c_A": [5.286, 5.064, 4.992], "angles_deg": [90.2, 90.0, 90.0]}, "LDA": {"a_b_c_A": [5.237, 5.026, 4.948], "angles_deg": [90.2, 90.0, 90.0]}, "gap_eV": {"PBEsol": 3.03, "LDA": 3.04, "HSE06": 4.7}, "last_filled_and_first_empty_levels'_shifts_from_the_polar_phase_eV": {"HSE06": [-0.01, 0.01]}}}, "notes_on_the_results": {"doubts": ["The cell that is listed as tetragonal is so only on average. It has distorted with the cell's own period, and only 43% of the Hf and Zr that could have eight bonds keep them. An undistorted tetragonal phase would lie higher.", "In r²SCAN, the tetragonal phase relaxed to a structure nearer to the monoclinic phase. It ended 0.08 Å rms from the pure monoclinic phase, with 0 atoms over 0.7 Å from its sites, and 11% of the way to the tetragonal phase.", "In PBEsol, the tetragonal phase relaxed to a structure nearer to the monoclinic phase. It ended 0.06 Å rms from the pure monoclinic phase, with 0 atoms over 0.7 Å from its sites, and 7% of the way to the tetragonal phase."]}, "run_times": ["one phase's search with PET-MAD, and its r²SCAN+rVV10 relaxations in our DFT code, 5 runs (96 atoms): 172 to 412 s each on 4 vCPUs (AMD EPYC).", "one phase's search with PET-MAD, and its r²SCAN+rVV10 relaxations in our DFT code, 5 runs (96 atoms): 161 to 458 s each on 8 vCPUs (AMD EPYC).", "tighter r²SCAN+rVV10 relaxations of the phases in our DFT code, 6 runs (96 atoms): 65 to 765 s each on 8 vCPUs (AMD EPYC, Intel Xeon).", "one phase's r²SCAN+rVV10 relaxations in our DFT code as a clamped film, with starts and steps from PET-MAD, 6 runs (96 atoms): 202 to 676 s each on 8 vCPUs (Intel Xeon).", "r²SCAN+rVV10 single points in our DFT code, with a search for lower electronic states and Bader charges (96 atoms): 2,734 s on 8 vCPUs (Intel Xeon).", "the phases, bands and saddle relaxed again in r²SCAN, in our DFT code, with steps from PET-MAD (96 atoms): 5,941 s on 8 vCPUs (Intel Xeon).", "tighter r²SCAN relaxations of the phases in our DFT code (96 atoms): 234 s on 8 vCPUs (Intel Xeon).", "r²SCAN single points in our DFT code, with a search for lower electronic states (96 atoms): 1,137 s on 8 vCPUs (Intel Xeon).", "the phases, bands and saddle relaxed again in PBEsol, in our DFT code, with steps from PET-MAD (96 atoms): 5,848 s on 8 vCPUs (Intel Xeon).", "tighter PBEsol relaxations of the phases in our DFT code (96 atoms): 116 s on 8 vCPUs (AMD EPYC).", "PBEsol single points in our DFT code, with a search for lower electronic states (96 atoms): 438 s on 8 vCPUs (Intel Xeon).", "the phases, bands and saddle relaxed again in LDA, in our DFT code, with steps from PET-MAD (96 atoms): 9,362 s on 8 vCPUs (Intel Xeon).", "tighter LDA relaxations of the phases in our DFT code (96 atoms): 329 s on 8 vCPUs (Intel Xeon).", "LDA single points in our DFT code, with a search for lower electronic states (96 atoms): 219 s on 8 vCPUs (Intel Xeon).", "HSE06 single points in our DFT code, with a search for lower electronic states (96 atoms): 2,387 s on 16 vCPUs (AMD EPYC).", "HSE06 single points in our DFT code, with a search for lower electronic states (96 atoms): 98 s on one H100."]}